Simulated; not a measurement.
{"formula": "Cs8AuI4Cl3", "space_group": "R-3m", "property": "electric field gradients and quadrupole couplings", "method": {"name": "r²SCAN+rVV10", "program": "dft", "known_error": "These runs use's own PAW data, which differ from the ground state's."}, "notes": ["The gradients are for atoms at rest. Vzz is the tensor's principal value of largest size. A coupling is the size of eQVzz/h, for the isotope's tabulated quadrupole moment Q (Stone, IAEA, INDC(NDS)-0833, 2021). A site's number counts its element's sites in the structure's order.", "Spin–orbit coupling is left out, which can move the gradients at and beside Au and I. In our tests it moved some heavy elements' by next to nothing, and Bi's in Bi₂Se₃ by over half.", "The remaining notes are on the crystal's structure and ground state.", "In our tests on compounds of Rh, Ir, Pd, Pt or Au with oxygen or a halogen, the gap in r²SCAN+rVV10 was typically 30 to 50% narrower than HSE06's, which may itself be too wide.", "With spin–orbit coupling a gap in r²SCAN+rVV10 is usually too narrow, so it needn't be nearer the real one than the gap without."], "structure": {"cell": {"a": 10.341, "c": 25.322}, "sites": [["Cs", "6c", 0, 0, 0.2601], ["Cs", "18h", 0.1642, 0.8358, 0.5925], ["Au", "3a", 0, 0, 0], ["I", "3b", 0, 0, 0.5], ["I", "9d", 0.5, 0, 0.5], ["Cl", "9e", 0.5, 0, 0]], "relaxed_in": "r²SCAN+rVV10", "starting_structure": "a calculated one from the Alexandria database"}, "values": {"sites": {"Cs1": {"Vzz_1e21_V_per_m2": 0.76, "asymmetry": 0.0, "isotope": "133Cs", "quadrupole_coupling_size_MHz": 0.063, "highest_NQR_line_MHz": 0.014}, "Cs2": {"Vzz_1e21_V_per_m2": 1.4, "asymmetry": 0.56, "isotope": "133Cs", "quadrupole_coupling_size_MHz": 0.116, "highest_NQR_line_MHz": 0.024}, "Au": {"Vzz_1e21_V_per_m2": -2.06, "asymmetry": 0.0, "Vzz_axis": "along c", "isotope": "197Au", "quadrupole_coupling_size_MHz": 27.3, "highest_NQR_line_MHz": 13.6}, "I1": {"Vzz_1e21_V_per_m2": 2.78, "asymmetry": 0.0, "isotope": "127I", "quadrupole_coupling_size_MHz": 46.2, "highest_NQR_line_MHz": 13.9}, "I2": {"Vzz_1e21_V_per_m2": 2.57, "asymmetry": 0.29, "isotope": "127I", "quadrupole_coupling_size_MHz": 42.7, "highest_NQR_line_MHz": 12.6}, "Cl": {"Vzz_1e21_V_per_m2": -0.48, "asymmetry": 0.37, "isotope": "35Cl", "quadrupole_coupling_size_MHz": 0.953, "highest_NQR_line_MHz": 0.487}}}, "ground_state": {"method": "r²SCAN+rVV10", "program": "dft", "energy_above_hull_meV_per_atom": 58, "magnetic_order": "none"}, "notes_on_the_results": {"notes": ["By Löwdin's projections in the DFT code, Au's d orbitals hold 9.83 electrons, and dxy + dx²−y² − (dxz + dyz)/2 − dz² is −0.01, with z along the axis of Vzz. These counts move charge from anions to cations, so they compare only between sites with like neighbours, and to about 0.03 electron. A positive imbalance makes Vzz more positive, but uneven p orbitals, which aren't counted, often outweigh it.", "The gradient at Au is less sure than the known error says. Those of linear gold(I) were 11 to 38% too small, and those of square-planar gold(III) up to 1.9 mm/s off, most of all where the measured one is near zero."]}, "run_times": {"this_property": ["r²SCAN+rVV10 single point with electric field gradients (16 atoms, 4×4×4 k-mesh): 62 s on 4 vCPUs (Intel Xeon).", "r²SCAN+rVV10 single point (16 atoms, 4×4×4 k-mesh): 19 s on 16 vCPUs (Intel Xeon).", "Together these used 9.2 vCPU-minutes."]}}